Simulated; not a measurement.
{"step": "Ni(CH2CHCH2)2* → Ni(CH2CHCH2)* + CH2CHCH2*", "covered_by": "N(CH3)2*, 3 in the cell, or 2.9 a nm²", "face": "δ-Ni₂Si(100)", "about": "Part of a network of reactions for the thermal atomic layer deposition of Ni2Si on itself. The slab was cut from the crystal at rev-vdW-DF2's lattice (a = 5.016, b = 3.715, c = 7.040 Å), and is 6.9 Å thick, with its lowest 44% of atoms held and Ni outermost. In rev-vdW-DF2 it had the lowest surface energy, by only 1 to 3%, of 57 endings of 9 low-index faces that aren't polar, each in its smallest cell, at chemical potentials midway between those of the film's equilibria with its two neighbouring solids. In rev-vdW-DF2's tests of this slab with Cl, CO and an adatom, a finer k-mesh than the energies' moved an energy of adsorption by up to 0.007 eV (0.5%), a wider cell (where the site was the same) by 0.009 eV (0.7%), and more held layers by 0.07 eV (5.0%), where the percentages are of those energies' mean size. The film is taken to be this form of the crystal, though it may grow in another, or be amorphous.", "method": "Plane-wave PAW DFT in our DFT code. rev-vdW-DF2 made the structures and vibrations, from starts that learned potentials proposed, and r²SCAN+rVV10, optB88-vdW and RPBE are single points on those structures. optB88-vdW is close kin to rev-vdW-DF2, so their agreement shows little. RPBE has no dispersion, so it binds large fragments too weakly, to the slab and to each other. A star marks what is adsorbed. Energies are electronic, with no zero-point energy unless they say so. PET-MAD ran with D3 dispersion. The slab is Ni48Si24, with its lowest 32 atoms held, in a cell of 1.05 nm² by 25 Å, with a dipole correction. Its k-mesh is 2×2 shifted for structures and 3×3 for energies, which are extrapolated from a Gaussian smearing of 0.2 eV. Each energy had a search for lower electronic states. rev-vdW-DF2's also tested for a magnet, and the other methods have spin only where it found one. In a bond or a structure the slab's atoms are marked (s) and the layer's (l), and z is from the slab's highest atom under the layer alone. Atoms count as bonded within 1.22 times the sum of their covalent radii plus 0.1 Å, and hollows of different stacking aren't told apart. Wavenumbers are with the slab held still, so by the reduced mass the stretch of a bond to one of its atoms is too low, by up to about half where that atom is much the lighter. The layer is held still too, so the stretch of a heavy atom's bond to one of its light atoms can be several times too low. The layer's copies are spectators, and whatever the equation names is added to them. Every structure has that same count, which stay whole on the slab but are arranged anew, and its energy is taken against the layer alone, as its own search arranged it, which needn't be the lowest way. What is added can squeeze the spectators into the rest of a small cell, which can cost more than on a wide face at this coverage. Only a metal atom that is added, bare or in a complex, may bond to spectators, and not if one of its ligands is their like. Any other bond to one counts as another species, and so as another step. Whether such a layer would form, or last at a process's temperature, isn't tested here. Each reactant and product is at its lowest found, in a cell of its own with the whole layer. But Ni(CH2CHCH2)2* was sought by landing the free molecule, so a lower form may lie behind a barrier. A path may pass through such a form, and the values still count from the given one.", "the_layer_alone_in_rev-vdW-DF2": {"copies_by_their_bonds": {"N to 1 Ni and 1 Si": 3}, "it_rebuilds_the_face": "It moves atoms of the slab by up to about 0.8 Å."}, "search": "The learned potential PET-MAD began 32 scans, tried tops in 64 further arrangements of the spectators, and refined the lowest. A further search put DFT's top on the clean face among the spectators. DFT tried only the lowest few paths, and a lower one may exist. Moves between sites, of the spectators too, are taken to be faster than the step.", "known_errors": ["Against 15 barriers of small molecules on Ru, Rh, Ir and NiAl, derived from measurements (three are those of functionals that match molecular beams, one of them RPBE), the mean absolute error was 0.41 eV (46% of the mean size) in rev-vdW-DF2, 0.50 (55%) in r²SCAN+rVV10, 0.35 (39%) in optB88-vdW and 0.16 (18%) in RPBE. On average rev-vdW-DF2 put the 7 from the gas 0.56 eV (77%) too low, the 5 splittings on the surface 0.29 eV (31%) too low and the 3 recombinations 0.28 eV (22%) too high. In rev-vdW-DF2, 29 differences between them of over 0.2 eV (0.87 on average) were 58% off, and 86% had the right sign. So rev-vdW-DF2 missed our pass mark (0.2 eV and 25%, with differences under 50% off and 85% right in sign). RPBE met it. Trends between faces are barely tested. No measured case had a halogen, a precursor or a large ligand, or was on Mo or a silicide.", "In all 26 whole reactions that were checked against tabulated enthalpies (of metal halides, carbonyls and RuO₄), all four methods put the way from the gaseous precursor to the film too far uphill, by a mean 1.6 to 1.9 eV a molecule (47% to 57% of the mean size). Their spread doesn't show this error, and how it's shared among the steps is unknown.", "That check is of clean faces. Among spectators only two values were checked, water's binding among O on Ru and CO's barrier to burning among O on Rh (with 0.44 of a layer, against the measured 0.5), and the mean absolute error was 0.18 eV (20% of the mean size) in rev-vdW-DF2, 0.33 (37%) in r²SCAN+rVV10, 0.18 (21%) in optB88-vdW and 0.27 (30%) in RPBE. These are too few for a pass.", "A lower arrangement may exist. A fragment that is no step's reactant has seldom had such a start.", "Of 161 random states and tops on covered faces, a search twice as long from another seed found one lower by over 0.1 eV for 29 (18%), by 1.12 eV at most, and only a higher one for 25. It found one for 1 of the 2 that had none.", "In 14 random cases with no spin in the narrower cells, VASP's r²SCAN+rVV10 gave the saddles' heights over their two ends within 0.008 eV of this program's on average (1.0% of their mean size), and 0.04 eV at worst."], "outcome": "The top is a saddle that was converged on DFT's forces, with a negative curvature along its mode. DFT relaxations from its two sides gave the structures before and after it. Those could stop at 0.05 eV/Å, so either may be a shelf and no true minimum. It's the highest point of a path of several stages, not all of which DFT followed. The reactants are still whole on both sides of this saddle, so it only changes how they're bound. A further search went on from there towards the products, and its top lies 0.07 eV lower in rev-vdW-DF2.", "top_above_the_reactants_eV": {"covered": {"rev-vdW-DF2": 0.32, "r²SCAN+rVV10": 0.27, "optB88-vdW": 0.34, "RPBE": 0.19, "range": "0.15 eV, 54% of their mean size (0.07 eV without RPBE)"}, "clean": {"rev-vdW-DF2": 0.34, "r²SCAN+rVV10": 0.33, "optB88-vdW": 0.35, "RPBE": 0.32}}, "top_above_the_free_molecule_eV": {"covered": {"rev-vdW-DF2": -1.16, "r²SCAN+rVV10": -1.5, "optB88-vdW": -1.04, "RPBE": 1.07, "range": "2.57 eV, 216% of their mean size (0.46 eV without RPBE)", "signs": "differ, but only by RPBE's"}, "clean": {"rev-vdW-DF2": -2.71, "r²SCAN+rVV10": -3.03, "optB88-vdW": -2.57, "RPBE": -1.05}}, "rise_of_the_top_from_the_clean_face_eV": {"rev-vdW-DF2": 1.55, "r²SCAN+rVV10": 1.53, "optB88-vdW": 1.53, "RPBE": 2.12, "range": "0.59 eV, 35% of their mean size (0.02 eV without RPBE)", "signs": "agree"}, "entrance": "PET-MAD pressed the molecule through the layer onto the slab and lifted it off in several ways, and DFT relaxed only the highest point of the lowest one or two, with the height of its centre held and springs that keep its bonds from stretching far, which can raise it. A point whose layer then moved by over 0.8 Å is passed over, so the easiest way in may be lower. It lay 4.8 Å from the slab, and at -0.19 eV against the free molecule in rev-vdW-DF2. So no clear barrier over the gas was seen, but the potential may hide one further in.", "rates": {"about": "By transition-state theory, at kT/h over the highest in free energy of the top and the two sides, with no tunnelling, diffusion or count of equivalent paths. Where two fragments meet, a constant is per site, and is to be multiplied by both coverages. The adsorbate's atoms vibrate harmonically on a rigid slab, with imaginary modes and those under 50 cm⁻¹ raised to that, which understates the entropy of what is loosely bound. They leave out the layer's own vibrations and the entropy of its arrangements. The products apart have no energy here, so no rise to them is counted.", "°C": [200, 300, 400], "forward": {"rev-vdW-DF2_zero_point_change_to_the_top_eV": -0.01, "rev-vdW-DF2_prefactor_over_the_top_at_300_°C_per_s": "7.1e+12", "log10_rate_constant_per_s": {"rev-vdW-DF2": [9.5, 10.1, 10.5], "r²SCAN+rVV10": [10.0, 10.5, 10.9], "optB88-vdW": [9.3, 10.0, 10.4], "RPBE": [10.9, 11.3, 11.5], "range": [1.6, 1.3, 1.1], "range_without_RPBE": [0.7, 0.5, 0.5]}}, "from_the_gas": {"about": "Of an ideal gas that is trapped at every collision, and then either leaves or takes this step, on 15 sites a nm². It assumes a free way to where the path begins, which may be a ready hole in the layer, so the real chance may be orders of magnitude lower.", "collisions_per_site_and_s_at_10_Pa": [6800.0, 6200.0, 5700.0], "log10_chance_per_collision_if_the_way_in_is_free": {"rev-vdW-DF2": [0.0, 0.0, 0.0], "r²SCAN+rVV10": [0.0, 0.0, 0.0], "optB88-vdW": [0.0, 0.0, 0.0], "RPBE": [-17.7, -15.6, -14.1], "range": [17.7, 15.6, 14.1], "range_without_RPBE": [0.0, 0.0, 0.0]}}}, "in_rev-vdW-DF2": {"apart": {"Ni(CH2CHCH2)2*": "Ni to 2 Ni and 2 Si; C to 2 Ni; C to 1 Ni (×3); H to 1 Ni"}, "along_the_path": {"before": {"eV_against_the_top_on_the_structures_mesh": -0.05, "parting_Ni1–C7_Å": 2.02, "bonded": "Ni to 4 Ni and 1 Si; C to 1 Ni (×3)"}, "top": {"eV_against_the_top_on_the_structures_mesh": 0.0, "parting_Ni1–C7_Å": 2.02, "bonded": "Ni to 4 Ni and 1 Si; C to 1 Ni (×3)"}, "after": {"eV_against_the_top_on_the_structures_mesh": -0.1, "parting_Ni1–C7_Å": 2.02, "bonded": "Ni to 3 Ni and 1 Si; C to 1 Ni (×4)"}}, "at_the_top": {"bonds_to_the_slab_Å": {"Ni1–Si(s)": [2.19], "Ni1–Ni(s)": [2.44, 2.46, 2.69, 2.78], "C2–Ni(s)": [1.99], "C10–Ni(s)": [2.06], "C13–Ni(s)": [2.03]}, "own_bonds_Å": {"Ni1–C5": 2.19, "C2–C5": 1.43, "Ni1–C7": 2.02, "C5–C7": 1.43, "C10–C13": 1.4, "Ni1–C15": 2.02, "C13–C15": 1.46}, "bader_charge_e": -0.54, "bader_charges_e": {"Ni1": 0.11, "C2": -0.17, "C5": -0.1, "C7": -0.21, "C10": -0.14, "C13": -0.11, "C15": -0.21}, "work_function_eV": {"the_layer_alone": 3.64, "with_it": 3.75}, "wavenumbers_cm-1": "62i 85 115 129 132 154 188 202 218 309 327 373 391 415 421 442 478 546 655 683 711 821 851 865 878 918 930 938 950 975 983 1145 1179 1209 1237 1364 1374 1398 1427 1447 1480 2865 2933 2963 3008 3012 3059 3063 3087 3120 3148", "to_the_nearest_spectators_Å": ["H16–H(l) 1.91", "H4–N(l) 2.15", "H14–N(l) 2.25"], "structure_Å": "Ni1 0.00 0.00 0.83; C2 -2.99 0.02 1.87; H3 -3.39 -0.85 2.40; H4 -3.73 0.82 1.74; C5 -1.65 0.35 2.22; H6 -1.19 -0.28 3.00; C7 -0.93 1.51 1.79; H8 -0.05 1.82 2.36; H9 -1.51 2.36 1.40; C10 -0.56 -3.07 1.96; H11 -0.81 -4.11 2.20; H12 -1.35 -2.34 2.16; C13 0.78 -2.66 1.90; H14 1.56 -3.43 1.92; C15 1.19 -1.27 1.85; H16 2.27 -1.13 1.84; H17 0.76 -0.61 2.64; Si(s) -0.43 -0.50 -1.26; Ni(s) 1.78 -0.89 -0.62; Ni(s) -0.91 1.73 -0.62; Ni(s) -2.53 -0.19 -0.05; Ni(s) -0.01 -2.66 0.03; H(l) 4.05 -1.08 1.16; N(l) -5.24 2.35 1.89; N(l) 2.43 -5.50 1.86"}}, "notes": ["Ni(CH2CHCH2)2* is bound differently on the clean face (Ni to 3 Ni and 2 Si; C to 1 Ni (×4); C to 2 Ni; H to 1 Ni), so the two faces' values are of unlike states.", "The two faces' tops are bound in unlike ways, so their difference includes a change of path.", "In RPBE the reactant lies above the free molecule at this structure, so barriers and rates from that state mean little there."], "doubts": ["Some of these results are doubtful; see the notes after them."], "notes_on_the_results": {"doubts": ["In rev-vdW-DF2 1 of 7 starts of Ni(CH2CHCH2)2* didn't stay as they were. The lowest of those became Ni(CH2CHCH2)* + CH2CHCH2*, 0.28 eV above the given state, which may be short-lived."]}, "run_times": ["a search for a fragment's layers with the learned potential PET-MAD (144 atoms): 4,009 s on 16 vCPUs (AMD EPYC).", "anneals by molecular dynamics, and relaxations with a learned potential, and not DFT (99 atoms): 68 s on one shared H100.", "relaxations with a learned potential, and not DFT (99 atoms): 1 s on one shared H100.", "rev-vdW-DF2 relaxation of a slab in our DFT code, 5 runs (99 atoms): 47 to 223 s each on 16 vCPUs (AMD EPYC, Intel Xeon).", "rev-vdW-DF2 single point on a slab in our DFT code, with a search for lower electronic states, 3 runs (99 to 116 atoms): 27 to 1,935 s each on 16 vCPUs (AMD EPYC, Intel Xeon).", "a search for a fragment's poses with the learned potential PET-MAD (89 atoms): 1,311 s on 16 vCPUs (AMD EPYC).", "a search for a step's saddles with the learned potential PET-MAD, 4 runs (89 to 116 atoms): 486 to 2,394 s each on 16 vCPUs (Intel Xeon).", "a search for a fragment's poses among spectators with the learned potential PET-MAD (116 atoms): 1,983 s on 16 vCPUs (AMD EPYC).", "rev-vdW-DF2 search for a saddle and its ends in our DFT code, with the learned potential PET-MAD choosing the steps, 4 runs (116 atoms): 669 to 1,734 s each on 16 vCPUs (AMD EPYC, Intel Xeon).", "r²SCAN+rVV10 single point on a slab in our DFT code, with a search for lower electronic states, 2 runs (99 to 116 atoms): 137 to 272 s each on 16 vCPUs (AMD EPYC, Intel Xeon).", "optB88-vdW single point on a slab in our DFT code, with a search for lower electronic states, 2 runs (99 to 116 atoms): 55 to 87 s each on 16 vCPUs (AMD EPYC, Intel Xeon).", "RPBE single point on a slab in our DFT code, with a search for lower electronic states, 2 runs (99 to 116 atoms): 34 to 48 s each on 16 vCPUs (AMD EPYC).", "rev-vdW-DF2 force constants of an adsorbate by finite differences in our DFT code, 3 runs (116 atoms): 622 to 1,093 s each on 16 vCPUs (AMD EPYC, Intel Xeon)."]}